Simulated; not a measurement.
{"subject": "Diffusion of one Fe adatom on Hf(0001)", "series": ["Adatoms on Hf(0001), in which the adatom changes", "Fe adatoms on metals' close-packed faces, in which the substrate's metal changes"], "substrate": "The cell has Hf₆₄ and one adatom, in 12.64 × 12.64 Å at 60°, and is 22.8 Å high. It was cut from the hcp crystal (a = 3.160 Å in PBEsol, and r²SCAN+rVV10's c/a of 1.577), with close-packed rows along x, and its lowest 32 atoms are held. The clean slab was relaxed in each semilocal method, also from one random shake, which found nothing lower by over 0.02 eV. No other reconstruction was tried, whatever the real face does.", "method": {"PBEsol": "Plane-wave PAW in the DFT code, with a cutoff of 420 eV (the middle of a smooth one), 3 × 3 k-points centred on Γ, Gaussian smearing of 0.15 eV extrapolated to zero, and a dipole correction. Spin is collinear, with a free moment. Each site and saddle is converged to 0.03 eV/Å on DFT's own forces, and each saddle's DFT curvature along its path is negative or nearly zero, unless a doubt says otherwise. Forces had an SCF tolerance of 1e-6 eV an atom, which is looser than the default. Each energy had the default, and the program's search for lower electronic states. In a magnetic slab that search keeps the order of the slab's moments.", "r²SCAN+rVV10": "Converged in the same way at its own lattice constant (+0.8%), with a cutoff of 510 eV. PBEsol's points didn't give its barriers, so it had a search of its own, from those paths.", "RPBE": "Converged in the same way at its own lattice constant (+2.3%), with a cutoff of 420 eV. Its points began at PBEsol's, and it had no search of its own for other sites or paths.", "search": "The learned potential PET-OMat-S v1.0.0 and then PET-OMAD-S v1.0.0, corrected to this case's 17 PBEsol points, proposed the structures. From 6 unlike places it found 1 site and traced 1 path between sites. Exchange with the surface's atoms isn't covered. Every energy here is DFT's, but which sites a saddle joins, and the stability of each point in other directions, rest on that corrected potential.", "left_out": "The energies have no zero-point or thermal part, and no spin–orbit coupling. The cell is neutral, and the surface has no defects but those named."}, "known_errors": ["Against 87 measured barriers on flat faces, mostly of metals, r²SCAN+rVV10's median error is 26% (0.08 eV), more often too high than too low, which misses our mark of 20%. Between cases that share an adatom or a substrate and differ by over 0.1 eV, it has the right order in 169 of 186 pairs, with a mean error of 47% of the mean difference. The measurements have errors too, and those of different laboratories sometimes differ severalfold. On the 67 that all three have, the median errors are 25% in r²SCAN+rVV10, 26% in PBEsol and 19% in RPBE.", "Against 26 measured adsorption energies of metal atoms, nearly all on metals, r²SCAN+rVV10's median error is 26% (0.53 eV; always guessing the measured median gives 15%), and it binds too strongly in 21. That misses our mark of 10%.", "A harder search from other starts, begun on another potential, was made for 24 random cases of this sort. It changed none of 31 barriers by over 0.03 eV, and 2 more had a value in only one of the searches. Rearranged structures are only met by chance, and it met one over 0.1 eV below the usual search's lowest in 1 of those cases. In one its lowest site was 1.6 eV (20%) higher.", "In 15 random cases on flat metals, two more layers with a finer k-mesh and more vacuum changed barriers by a mean of 0.01 eV (2% of their mean size) and at most 0.03 eV, and adsorption energies by a mean of 0.04 eV (1% or less of their mean size) and at most 0.14 eV. In 1 case the larger cell gave no barrier. In one more the two cells' lowest sites were unlike structures, 2.8 eV apart.", "In 11 random cases on flat metals, a wider cell changed barriers by a mean of 0.01 eV (3% of their mean size) and at most 0.07 eV, and adsorption energies by a mean of 0.04 eV (1% of their mean size) and at most 0.11 eV. In one more the two cells' lowest sites were unlike structures, 1.1 eV apart."], "meanings": "An adsorption energy is from the clean slab and the free atom, and is negative where the atom binds. A barrier for hopping is the highest saddle on the lowest route that was found from the adatom's lowest site to a copy of it, less that site's energy. A structure counts as rearranged, and not as a site, if an atom of the slab has left its place, or if the adatom lies over 2 Å below where it would touch the slab from above (by covalent radii).", "doubts": ["Some of these results are doubtful; see the notes after them."], "energies_eV": {"barrier for hopping, in the easiest direction": {"PBEsol": 0.348, "r²SCAN+rVV10": 0.083}, "adsorption energy": {"PBEsol": -4.894, "r²SCAN+rVV10": -3.976, "RPBE": -3.616}, "adsorption energy in the rearranged structure": {"PBEsol": -5.573}}, "not_found": ["The barrier for hopping in the easiest direction isn't given in RPBE, as its top is in another magnetic order of the slab than its site."], "agreement_between_methods": ["The barrier for hopping spans 0.265 eV among these 2 methods, or 123% of their mean size.", "The adsorption energy spans 1.278 eV among these 3 methods, or 31% of their mean size.", "They agree on the sign of each energy that more than one of them gives."], "rates_per_second": {"about": "At 25, 100, 250 and 400 °C, for crossing one copy of that saddle from the site that its barrier counts from, by transition-state theory with no tunnelling or recrossing. Every method takes PBEsol's prefactors, which treat the adatom alone, on a held slab, as a quantum harmonic oscillator. The prefactors haven't been checked against measurements, and an error of 0.1 eV in a barrier changes a rate 49-fold at 25 °C and 5.6-fold at 400 °C.", "hopping, in the easiest direction": {"prefactor": "7.7e12, 7.6e12, 7.4e12, 7.4e12 (from vibrations of 3.6, 3.6 and 7.6 THz at the site, and 3.3 and 4.2 THz across the saddle)", "note": "The barrier is under 3 kT from 100 °C in r²SCAN+rVV10. The motion is then no longer by separate hops, and the rate is only a scale.", "PBEsol": "1.0e7, 1.5e8, 3.3e9, 1.8e10", "r²SCAN+rVV10": "3.1e11, 5.7e11, 1.2e12, 1.8e12", "fastest_over_slowest": "3.0e4, 3.8e3, 3.6e2, 96"}}, "routes_in_PBEsol": {"barrier for hopping, in the easiest direction": "Routes of this height span the whole plane. On the corrected potential one of them has 1 move, of 3.2 Å, and advances by (-1.6, -2.7) Å."}, "sites_and_saddles_in_PBEsol": {"lowest site": {"place": "an fcc hollow (above no atom of the second layer)", "nearest_neighbours_A": "3 Hf at 2.39", "height_over_the_clean_slab's_outermost_atom_A": 1.61, "most_displaced_atom_of_the_slab": "Hf, by 0.06 Å", "adatom's_Hirshfeld_moment_muB": 0.0, "change_in_the_work_function_eV": -0.06, "atoms_around_the_adatom_A": "Fe 0.00 0.00 0.00; Hf 0.00 -1.77 -1.60; Hf 1.53 0.88 -1.60; Hf -1.53 0.88 -1.60; Hf 3.13 -1.81 -1.56; Hf 0.00 3.61 -1.56; Hf -3.13 -1.81 -1.56"}, "saddle of the hop": {"energy_over_the_lowest_site_eV": 0.348, "place": "an hcp hollow (above an atom of the second layer)", "nearest_neighbours_A": "2 Hf at 2.41, 1 Hf at 2.50", "height_over_the_clean_slab's_outermost_atom_A": 1.65, "most_displaced_atom_of_the_slab": "Hf, by 0.11 Å", "adatom's_Hirshfeld_moment_muB": -1.1, "cell's_moment_muB": 0.72, "change_in_the_work_function_eV": -0.06, "adatom's_rough_share_of_the_motion_along_the_path": 0.71, "atoms_around_the_adatom_A": "Fe 0.00 0.00 0.00; Hf 0.15 1.73 -1.68; Hf -1.42 -0.99 -1.68; Hf 1.67 -0.96 -1.60; Hf -3.01 1.74 -1.57; Hf 3.33 1.77 -1.60; Hf 0.13 -3.76 -1.60; Hf 0.15 -0.08 -4.10"}, "rearranged structure": {"energy_over_the_lowest_site_eV": -0.679, "place": "beneath the surface", "nearest_neighbours_A": "1 Hf at 2.38, 2 Hf at 2.39, 2 Hf at 2.47", "height_over_the_clean_slab's_outermost_atom_A": -0.65, "most_displaced_atom_of_the_slab": "Hf, by 1.14 Å, with its neighbours 1 Fe at 2.38, 2 Hf at 2.97, 2 Hf at 3.10, 1 Hf at 3.14 Å", "adatom's_Hirshfeld_moment_muB": 0.0, "change_in_the_work_function_eV": -0.2, "atoms_around_the_adatom_A": "Fe 0.00 0.00 0.00; Hf -1.50 0.87 1.63; Hf 2.19 0.62 0.74; Hf 0.55 -2.21 0.74; Hf -0.99 -1.29 -1.86; Hf 0.62 1.50 -1.86; Hf 2.13 -1.23 -1.64; Hf -2.39 1.38 -1.34; Hf 0.37 3.12 0.59; Hf -2.51 -1.88 0.59"}}, "in_the_other_searches": {"r²SCAN+rVV10": {"lowest site": {"place": "an fcc hollow (above no atom of the second layer)", "nearest_neighbours_A": "3 Hf at 2.62", "size_of_the_adatom's_moment_muB": 2.63}, "saddle of the easiest hop": {"place": "0.2 Å from an hcp hollow (above an atom of the second layer)", "nearest_neighbours_A": "1 Hf at 2.59, 2 Hf at 2.72", "size_of_the_adatom's_moment_muB": 2.77}}}, "clean_surface": {"work_function_eV": {"PBEsol": 4.44, "r²SCAN+rVV10": 4.34, "RPBE": 4.19}, "top_layer's_d_band_centre_from_the_Fermi_level_eV": {"PBEsol": {"Hf": 1.63}}, "largest_Hirshfeld_moment_of_an_atom_muB": {"PBEsol": 0.0, "r²SCAN+rVV10": 0.88, "RPBE": 0.59}}, "free_atom": {"moment_muB": {"PBEsol": 4.0, "r²SCAN+rVV10": 4.0, "RPBE": 4.0}}, "notes_on_the_results": {"doubts": ["The search in r²SCAN+rVV10 ended with a site or path that DFT hadn't converged and that might change a barrier.", "The search met a structure in which the atom has gone beneath the surface, or displaced or reacted with its atoms, and which is 0.68 eV lower in PBEsol. So any barriers are those of a metastable adatom, and the barrier to that structure, which wasn't calculated, may be lower.", "The separate search in r²SCAN+rVV10 gave a lower barrier for hopping in the easiest direction. Its saddle isn't quite PBEsol's, so the difference may be a missed path's, and not the functional's.", "The methods give the adatom unlike spins at its lowest site, with 0.0 μB in PBEsol, 2.6 μB in r²SCAN+rVV10 and 1.9 μB in RPBE.", "The clean slab is magnetic in r²SCAN+rVV10 (up to 0.88 μB on an atom) and RPBE (up to 0.59 μB on an atom), but not in PBEsol. That magnetism may be an error of the functional, which its values then carry."]}, "run_times": ["r²SCAN+rVV10 relaxation of a bulk metal in the DFT code (2 atoms): 16 s on 8 vCPUs (AMD EPYC).", "r²SCAN+rVV10 relaxation of a clean slab (64 atoms): 4,021 s on 16 vCPUs (AMD EPYC).", "PBEsol relaxation of a bulk metal in the DFT code (2 atoms): 10 s on 8 vCPUs (AMD EPYC).", "PBEsol relaxation of a clean slab, 2 runs (64 atoms): 178 to 655 s each on 16 vCPUs (AMD EPYC).", "search for sites and paths on the learned potential PET-OMat-S v1.0.0 (65 atoms): 154 s on 8 vCPUs (Intel Xeon).", "PBEsol single points that steer the search in the DFT code, 5 runs (65 atoms): 13 to 27 s each on one H100.", "search for sites and paths on the learned potential PET-OMAD-S v1.0.0, corrected to the DFT points so far, 8 runs (65 atoms): 95 to 453 s each on 8 vCPUs (AMD EPYC, Intel Xeon).", "PBEsol points that settle a minimum, and its search for lower states, in the DFT code, 2 runs (65 atoms): 54 to 95 s each on one H100.", "PBEsol points that settle a saddle, and its search for lower states, in the DFT code (65 atoms): 68 s on one H100.", "PBEsol single point of a clean slab, with the search for lower states, in the DFT code (64 atoms): 679 s on 16 vCPUs (AMD EPYC).", "PBEsol states of a free atom in the DFT code (1 atoms): 20 s on 8 vCPUs (AMD EPYC).", "PBEsol single points for the adatom's vibrations in the DFT code, 2 runs (65 atoms): 30 to 52 s each on one H100.", "r²SCAN+rVV10 single point of a clean slab, with the search for lower states, in the DFT code (64 atoms): 2,522 s on 16 vCPUs (AMD EPYC).", "r²SCAN+rVV10 states of a free atom in the DFT code (1 atoms): 74 s on 8 vCPUs (AMD EPYC).", "r²SCAN+rVV10 points that settle a minimum, and its search for lower states, in the DFT code, 2 runs (65 atoms): 136 to 165 s each on one H100.", "r²SCAN+rVV10 points that settle a saddle, and its search for lower states, in the DFT code, 6 runs (65 atoms): 498 to 1,314 s each on one H100.", "r²SCAN+rVV10 single points that steer the search in the DFT code, 2 runs (65 atoms): 83 to 122 s each on one H100.", "RPBE relaxation of a bulk metal in the DFT code (2 atoms): 22 s on 8 vCPUs (AMD EPYC).", "RPBE relaxation of a clean slab, 2 runs (64 atoms): 407 to 859 s each on 16 vCPUs (AMD EPYC).", "RPBE single point of a clean slab, with the search for lower states, in the DFT code (64 atoms): 857 s on 16 vCPUs (AMD EPYC).", "RPBE states of a free atom in the DFT code (1 atoms): 76 s on 8 vCPUs (AMD EPYC).", "RPBE points that settle a minimum, and its search for lower states, in the DFT code (65 atoms): 83 s on one H100.", "RPBE points that settle a saddle, and its search for lower states, in the DFT code (65 atoms): 123 s on one H100."]}